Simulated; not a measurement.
{"material": "amorphous Sb₃₈Ge₁₉Ag₁₃Te₃₀", "nominal_atomic_percent": {"Ag": 13.0, "Ge": 19.0, "Sb": 38.0, "Te": 30.0}, "how_its_cells_were_made": "The learned potential PET-MAD-S 1.6 cooled 6 melts of about 100 atoms (starting temperature 1000 to 1100 K) at 7.8 to 8.5 K/ps, under 1 GPa and with its pressure corrected to DFT's, to 45% of their starting temperature, and then to 300 K in a few ps. VASP, in r²SCAN+rVV10 without spin, then relaxed each glass's atoms and volume at 0 K. The melts were cooled under a load, which was chosen to bring six trial glasses near their measured densities. So fast a quench leaves more disorder than a real glass has, and the composition may really crystallise or unmix.", "cell": "Number 1 of 6. One cell's values scatter about the glass's.", "atoms_in_the_cell": {"Ag": 13, "Ge": 19, "Sb": 37, "Te": 29}, "structure": {"method": "A learned potential's quench, last relaxed in r²SCAN+rVV10 by our DFT code.", "cubic_cell_side_angstrom": 14.222, "positions_angstrom": {"Ag": [[12.85, 6.13, 13.81], [12.87, 8.98, 0.61], [1.26, 0.7, 10.6], [11.19, 6.92, 1.76], [3.34, 4.09, 0.59], [11.89, 8.85, 4.01], [6.82, 6.29, 13.98], [7.88, 10.32, 1.02], [13.27, 8.4, 12.04], [8.18, 13.02, 4.56], [9.23, 11.42, 11.01], [7.33, 1.43, 0.71], [7.25, 1.75, 4.43]], "Ge": [[14.0, 11.48, 6.09], [8.09, 9.76, 6.85], [2.11, 13.4, 3.2], [9.94, 8.08, 12.32], [1.18, 7.13, 12.5], [2.64, 13.59, 7.82], [3.18, 3.75, 10.81], [6.03, 2.48, 9.4], [3.2, 9.77, 0.27], [11.53, 11.55, 6.61], [8.13, 1.43, 8.62], [13.28, 2.14, 11.19], [4.1, 13.31, 9.93], [4.46, 9.48, 4.12], [5.85, 3.5, 5.79], [4.94, 5.08, 2.35], [9.5, 8.71, 8.61], [10.63, 3.55, 3.46], [0.18, 9.59, 4.51]], "Sb": [[13.05, 1.01, 7.68], [0.94, 0.3, 1.04], [9.82, 12.38, 1.02], [7.52, 14.17, 12.55], [14.07, 11.46, 1.0], [6.7, 4.99, 10.09], [3.35, 9.75, 7.75], [8.32, 3.93, 14.21], [11.46, 6.09, 11.24], [1.97, 10.75, 2.84], [2.2, 2.6, 4.46], [12.53, 0.69, 2.19], [9.74, 10.63, 4.82], [7.47, 4.19, 2.92], [11.32, 10.61, 9.12], [6.55, 11.43, 12.83], [10.87, 1.84, 12.34], [12.14, 3.38, 9.04], [13.56, 8.78, 9.3], [0.26, 5.04, 8.62], [4.33, 0.73, 3.72], [14.2, 5.44, 5.79], [7.98, 6.7, 4.23], [7.5, 5.32, 7.02], [4.52, 12.3, 0.57], [4.39, 1.68, 7.38], [7.57, 11.75, 8.63], [12.49, 7.52, 6.93], [5.13, 1.12, 11.48], [11.99, 12.17, 2.92], [5.29, 10.96, 10.15], [9.59, 14.19, 10.51], [3.05, 8.11, 10.79], [9.24, 4.15, 11.37], [2.49, 7.08, 0.61], [10.4, 6.25, 8.44], [11.89, 13.77, 13.84]], "Te": [[12.97, 13.73, 10.15], [0.96, 11.36, 8.5], [12.8, 3.06, 5.05], [0.95, 4.49, 12.19], [6.17, 11.44, 2.88], [8.92, 7.86, 0.51], [9.1, 0.5, 2.58], [4.58, 1.33, 0.97], [11.3, 10.29, 12.76], [14.17, 6.95, 1.98], [5.89, 8.34, 6.47], [1.95, 8.11, 5.84], [6.87, 13.95, 6.91], [4.05, 11.97, 6.14], [1.45, 10.57, 12.46], [2.65, 13.17, 12.19], [3.82, 5.87, 9.2], [9.11, 2.96, 6.68], [4.99, 8.21, 12.91], [3.78, 4.95, 4.8], [1.09, 3.24, 1.9], [10.76, 14.05, 6.53], [0.39, 13.84, 5.12], [1.81, 2.6, 8.6], [11.21, 3.99, 0.72], [5.34, 4.32, 12.79], [5.52, 7.7, 2.31], [10.76, 6.14, 4.39], [7.91, 8.64, 10.71]]}}, "density": {"method": "The volume that VASP's r²SCAN+rVV10 gave after the learned potential's quench.", "known_error": "It was about 4% under the measured density in 32 chalcogenide glasses and films.", "g_per_cm3": 6.34}, "thermal_conductivity": {"method": "Calculated by the harmonic theory of Allen and Feldman, in r²SCAN+rVV10 without spin, by our plane-wave PAW DFT code. That relaxed the cell's atoms again at its volume, to 0.003 eV/Å, and found its force constants by perturbation theory, at 420 eV and Γ. They were interpolated to 4×4×4 wavevectors. The long-ranged forces of the Born charges are left out in this cell, where the filled and empty levels at that k-point, which may be a defect's, lie within 0.5 eV, and the levels there are smeared by 0.05 eV. A mode's diffusivity sums its couplings to the others by the heat flux, and we gave that sum's delta function a Gaussian's standard deviation of 0.31 meV, which is four spacings of the lower half of the modes. The modes have Bose–Einstein statistics, and the structure is frozen at every temperature. Anharmonicity, the long free paths of sound waves, any electrons' heat and a film's interfaces are left out.", "known_error": "It usually reads low, and it failed its check on changes. For about 35 chalcogenide glasses and films at room temperature, it gave a median of about 0.75 of the measured value, and 0.6 to 1.15 for eight in ten. Most bulk selenides read about 0.7, as did Ge₂Sb₂Te₅, the best-measured film, while one laboratory's films and two Te-rich glasses mostly read high. It followed the changes among bulk Ge–Ga–Se glasses, but among like tellurides it did worse than assuming none. Other temperatures are unchecked, and many such glasses soften or crystallise below 600 K.", "at_300_k_w_per_m_k": 0.185, "along_x_y_and_z_at_300_k_w_per_m_k": [0.196, 0.181, 0.18], "by_temperature_w_per_m_k": {"100 K": 0.173, "150 K": 0.181, "200 K": 0.183, "250 K": 0.185, "300 K": 0.185, "400 K": 0.186, "500 K": 0.187, "600 K": 0.187}}, "run_times": ["r²SCAN+rVV10 relaxation, perturbation theory and Allen–Feldman sums in our DFT code (98 atoms): 4,040 s on 16 vCPUs (AMD EPYC)."]}